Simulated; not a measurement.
{"formula": "VTe4", "space_group": "P4/nbm", "property": "magnetocrystalline anisotropy and orbital moments", "method": {"name": "r²SCAN with spin–orbit coupling, in the projected form, by second variation, summed by tetrahedra", "program": "dft", "known_error": "On 20 ferromagnetic metals in our tests, given their measured structures and orders, it had the measured easy direction for 16 and the anisotropy constant within a factor of two for 10, but another order can reverse its sign. r²SCAN has no unique form for spins that can tilt. On 60 random magnets with small cells, in the DFT code but with smearing, older PAW data and coarser k-meshes, the spin–orbit part in its multicollinear form, which we trust less, differed from the projected form's by a median of 21%, and had the other sign for 6. In the projected form, second variation came within 10% of self-consistent runs for 56 of the 58 of those that had both."}, "notes": ["The anisotropy is for 0 K, and includes the dipolar energy. We haven't tested the orbital moments against measurements.", "The remaining notes are on the crystal's structure and ground state.", "r²SCAN+rVV10 can give a metal moments that are too large, or that the real one lacks, and can choose the wrong order."], "caution": "The crystal's structure or ground state is in some doubt; see the notes after the results.", "values": {"anisotropy_constant_MJ_per_m3": 0.39, "anisotropy_energy_meV_per_magnetic_atom": 0.35, "easy_axis": "c", "direction_is_clear_of_the_k_point_error": true, "orbital_moments_μB": {"spins along c": {"V": -0.027, "Te": 0.0}, "spins along a": {"V": 0.013, "Te": 0.01}}}, "structure": {"origin_choice": 2, "cell": {"a": 6.281, "c": 7.194}, "sites": [["V", "2a", 0.25, 0.25, 0], ["Te", "8m", 0.0892, 0.9108, 0.2293]], "relaxed_in": "r²SCAN+rVV10", "starting_structure": "a calculated one from the Alexandria database"}, "ground_state": {"method": "r²SCAN+rVV10", "program": "dft", "energy_above_hull_meV_per_atom": 112, "magnetic_order": "antiferromagnetic", "kind_of_order_is_decided_in_this_method": false}, "notes_on_the_results": {"notes": ["In the calculated order, spins are parallel out to 6.28 Å, and opposed in all of the V–V pairs at 7.19 Å and in all at 8.45 Å. The real crystal's pattern can be another.", "Spin–orbit coupling is added to the collinear state by second variation. In r²SCAN the spin moments within atomic spheres are V ±1.78, Te ±0.10 μB.", "The easy axis is c. Spins at right angles to it, along a, cost 0.348 meV per magnetic atom more, so K = 0.393 MJ/m³, to within about 0.062 from the k-points and how they are summed.", "In meV per magnetic atom, the energy along a less that along c is made of +0.382 from spin–orbit coupling in second variation with smearing, −0.023 from removing the smearing and −0.010 from the dipolar fields between the atoms (without a sample's shape). Half the change in each element's spin–orbit energy is V +0.046, Te +0.424. That splits what two elements cause together equally between them, and would add up to the first part if second order were exact.", "Orbital moments are means over a site's atoms, projected on orthogonalised (Löwdin) atomic orbitals, in second variation, and positive where parallel to the atom's spin.", "The dipolar part is summed over the spin density of the run without spin–orbit coupling. It leaves out each atom's field on itself, taking an atom to be all the points that lie nearest to it.", "In its projected form, r²SCAN sees the spin density only along the direction that is being tested, so a tilt of the spins away from that direction has no exchange field.", "The finest k-mesh has 576 points. The directions' energies are summed on it by tetrahedra, which have no smearing but converge more slowly with the k-mesh. The density, the spin and orbital moments and the elements' shares have a Gaussian smearing of 0.1 eV. The PAW data and the cutoff, of 429 eV, are the defaults of the DFT code.", "The remaining notes are on the crystal's structure and ground state.", "Another structure of this formula, one built by analogy in space group P4/mcc, lies 25 meV per atom below the crystal.", "The magnetic order is undecided, since the lowest states are too close to rank with confidence."]}, "run_times": {"this_property": ["r²SCAN single point (20 atoms, 72 k-points, spin-polarised): 12 s on 8 vCPUs (Intel Xeon).", "NumPy and SciPy, dipolar sum over the spin density: 9 s on 8 vCPUs (Intel Xeon).", "r²SCAN single point with force-theorem magnetic anisotropy, continued from the converged state (20 atoms, 72 k-points, 576-point k-mesh for the non-self-consistent bands, spin-polarised): 4.0 min on 8 vCPUs (Intel Xeon).", "Together these used 35 vCPU-minutes."]}}